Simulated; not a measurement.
{"formula": "LaHf2Ir2", "space_group": "I4/mmm", "property": "Mössbauer parameters", "of": {"nucleus": "193Ir"}, "method": {"name": "r²SCAN", "program": "dft", "known_error": "These runs use's own PAW data, which differ from the ground state's."}, "notes": ["Spin–orbit coupling is left out, which can move the gradients at and beside Hf and Ir. In our tests it moved some heavy elements' by next to nothing, and Bi's in Bi₂Se₃ by over half."], "structure": {"cell": {"a": 4.508, "c": 11.029}, "sites": [["La", "2a", 0, 0, 0], ["Hf", "4d", 0, 0.5, 0.25], ["Ir", "4e", 0, 0, 0.3803]], "relaxed_in": "r²SCAN", "starting_structure": "a calculated one from the Open Quantum Materials Database"}, "values": {"sites": {"Ir": {"isomer_shift_mm_per_s": 2.58, "quadrupole_splitting_mm_per_s": -3.08, "Vzz_1e21_V_per_m2": -20.0, "asymmetry": 0, "Vzz_axis": "along c (towards a neighbouring Ir)"}}}, "ground_state": {"method": "r²SCAN", "program": "dft", "energy_above_hull_meV_per_atom": 0, "magnetic_order": "none"}, "notes_on_the_results": {"notes": ["The parameters are for atoms at rest. Velocities are for the γ ray of 73 keV. The splitting has the sign of eQVzz, for the ground level's tabulated quadrupole moment Q of +751 mb (Stone, IAEA, INDC(NDS)-0833, 2021).", "By Löwdin's projections in the DFT code, Ir's d orbitals hold 7.99 electrons, and dxy + dx²−y² − (dxz + dyz)/2 − dz² is +0.02, with z along the axis of Vzz. These counts move charge from anions to cations, so they compare only between sites with like neighbours, and to about 0.03 electron. A positive imbalance makes Vzz more positive, but uneven p orbitals, which aren't counted, often outweigh it.", "The isomer shift is against Ir metal, from the density at the nucleus by a straight line that is fitted to the measured shifts of 7 sites. So few sites make the known error itself unsure, and five of them are complex ions, which we calculated in salts of our own choice."]}, "run_times": {"this_property": ["r²SCAN single point with electric field gradients (5 atoms, 3,888 k-points): 85 s on 4 vCPUs (Intel Xeon).", "r²SCAN single point with electric field gradients on a coarser k-mesh as a check (5 atoms, 1,600 k-points): 33 s on 4 vCPUs (Intel Xeon).", "r²SCAN single point (5 atoms, 864 k-points): 21 s on 4 vCPUs (AMD EPYC).", "Together these used 9.3 vCPU-minutes."]}}